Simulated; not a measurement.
{"formula": "LiMnO4", "space_group": "Cmcm", "property": "refractive index and optical absorption", "method": {"name": "r²SCAN by independent particles, moved to HSE06's gap, without excitons, local fields, phonons or spin–orbit coupling", "program": "dft", "known_error": "In our tests on 54 crystals with direct gaps over 1.2 eV, it missed the refractive index measured below the gap by 3% on average, while Abbe numbers were about a quarter too high, and absorption near the edge was often only half the measured."}, "notes": ["The onsets share the error of HSE06's gap. In our tests on eight compounds of Cr, Fe, Co or Ni without moments, HSE06's gap was always wider than the measured one, by 0.5 to 2.3 eV, about as much as it lay above plain r²SCAN's.", "Coordinates of k are in the reciprocal axes of the conventional cell.", "The remaining notes are on the crystal's structure and ground state.", "The gap in r²SCAN is typically 20 to 30% too narrow, by our tests."], "structure": {"cell": {"a": 5.464, "b": 8.282, "c": 6.301}, "sites": [["Li", "4a", 0, 0, 0], ["Mn", "4c", 0, 0.3581, 0.25], ["O", "8f", 0, 0.2484, 0.0447], ["O", "8g", 0.2409, 0.4702, 0.25]], "relaxed_in": "r²SCAN", "starting_structure": "a measured one from the Crystallography Open Database"}, "values": {"refractive_index_at_long_wavelengths": 2.3, "electronic_permittivity": 5.31, "refractive_index_at_589_nm": 2.53, "refractive_index_at_589_nm_by_polarisation": {"along a": 2.57, "along b": 2.52, "along c": 2.49}, "birefringence_at_long_wavelengths": 0.036, "birefringence_at_589_nm": 0.076, "abbe_number": null, "onset_of_direct_absorption_at_1_per_μm_eV": 2.71, "onset_above_band_gap_eV": 0.08, "onset_of_direct_absorption_at_10_per_μm_eV": 2.97, "direct_absorption_at_589_nm_per_μm": 0, "efficiency_of_an_ideal_solar_cell_0.5_μm_thick_by_direct_absorption_percent": 8.2}, "ground_state": {"method": "r²SCAN", "program": "dft", "energy_above_hull_meV_per_atom": 146, "magnetic_order": "none"}, "notes_on_the_results": {"notes": ["Every transition is moved up by 0.98 eV, which makes the least direct gap 2.70 eV, as in HSE06. The band gap in HSE06 is 2.64 eV, and without phonons nothing is absorbed between the two.", "The transition across r²SCAN's least direct gap, at the zone-boundary point k = (0, 1, 0), is weak: its Kane energy 2|p|²/m is 0.50 eV, as a mean over polarisations (0.00 along a, 1.5 along b and 0.00 along c). No transition at that point up to 3.0 eV higher has a mean Kane energy of 1 eV.", "Some polarisation reaches 1 per μm at 2.70 eV, and at 2.90 eV all of them do, a spread of 0.20 eV. By axis, it is first reached at 2.83 eV along a, 2.70 eV along b and 2.90 eV along c.", "Up to 10 eV, the mean ε₂, smoothed, has peaks of 9.5 at 3.7 eV, 7.7 at 5.7 eV, 7.5 at 7.9 eV and 3.1 at 9.4 eV.", "The mean index rises by 0.2593 from 656 to 486 nm, for an Abbe number of 5.9, which doesn't count, since the crystal absorbs at or near those wavelengths.", "Sunlight (AM1.5G) offers 4.7 mA/cm² above the band gap of 2.64 eV, of which a film 500 nm thick on a mirror, with no reflection at its front, absorbs 3.8 by direct transitions. With only the radiative loss of a perfect absorber with that gap, a film's efficiency would be 8.2%."]}, "run_times": {"this_property": ["HSE06 single point with band energies (12 atoms, 84 k-points, bands at 4 k-points): 22 s on 16 vCPUs (AMD EPYC).", "r²SCAN single point with independent-particle optics, 2 runs (12 atoms, 128 k-points): 11 s (1 k-point for the optics, 27 empty bands) and 2.2 min (43 empty bands) on 4 vCPUs (AMD EPYC).", "Together these used 15 vCPU-minutes."]}}